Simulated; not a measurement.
{"formula": "LiNpNSe", "space_group": "R-3m", "property": "Bader charges", "method": {"name": "r²SCAN, with Bader's analysis of the density", "program": "our DFT code", "known_error": "In our tests on over 100 crystals, our DFT code's and VASP's mean charges of an element differed by 0.01 e in the median, and by about 0.3 e at most, in perchlorates, where our DFT code's match a calculation with all the electrons."}, "notes": ["A Bader charge is not an oxidation state: in a salt it's usually smaller, and in an alloy it also counts how the atoms share the space.", "Our own script averages the atoms' charges, and gives any maximum of the density on a bond between two like atoms of a non-metal or metalloid to those atoms.", "The values leave out spin–orbit coupling.", "The remaining notes are on the crystal's structure and ground state.", "A partly filled 5f shell has several states in r²SCAN, and a calculation can end in one that is up to 0.1 eV per atom above the lowest, with another gap and another ranking of the magnetic orders.", "The ground state's moments on neptunium are the spins alone, without the orbital moments that spin–orbit coupling brings. The real moments on neptunium, and their order, may be quite different, or they may vanish.", "r²SCAN puts the filled 5f levels of neptunium too high and the empty ones too low, so the real gap may be much wider than r²SCAN's.", "With spin–orbit coupling a gap in r²SCAN is usually too narrow, so it needn't be nearer the real one than the gap without.", "r²SCAN can choose the wrong magnetic order, or give one to a crystal that really has none."], "values": {"mean_charges_e": {"Li": 0.87, "Np": 2.11, "N": -1.55, "Se": -1.43}, "mean_basin_volumes_Å3": {"Li": 3.4, "Np": 18.3, "N": 13.8, "Se": 34.0}}, "structure": {"cell": {"a": 3.904, "c": 31.591}, "sites": [["Li", "6c", 0, 0, 0.1938], ["Np", "6c", 0, 0, 0.378], ["N", "6c", 0, 0, 0.3054], ["Se", "6c", 0, 0, 0.1104]], "relaxed_in": "r²SCAN", "starting_structure": "a calculated one from the Alexandria database"}, "ground_state": {"method": "r²SCAN", "program": "our DFT code", "energy_above_hull_meV_per_atom": 37, "magnetic_order": "antiferromagnetic"}, "run_times": {"this_property": ["Our DFT code, r²SCAN single point with Bader charges (8 atoms, 338 k-points, spin-polarised): 1.8 min on 4 vCPUs (Intel Xeon)."]}}